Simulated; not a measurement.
{"material": "amorphous Hf₄₈Ba₄₀Ti₁₂ oxide", "nominal_atomic_percent": {"Ba": 15.38, "Hf": 18.46, "O": 61.54, "Ti": 4.62}, "how_its_cells_were_made": "The learned potential PET-MAD-S 1.6 cooled 6 melts of about 100 atoms (starting temperature 4400 to 4500 K) at 97 to 99 K/ps, with its pressure corrected to DFT's, to 45% of their starting temperature, and then to 300 K in a few ps. VASP, in r²SCAN+rVV10 without spin, then relaxed each glass's atoms and volume at 0 K. Springs kept the hot anions from pairing. So fast a quench leaves more disorder than a real glass has, and the composition may really crystallise or unmix.", "cells": 6, "density": {"method": "The volume that VASP's r²SCAN+rVV10 gave after the learned potential's quench.", "known_error": "It was 4% from the measured density (root mean square) in 45 oxide glasses and dense films.", "g_per_cm3": 6.86}, "thermal_conductivity": {"method": "Calculated by the harmonic theory of Allen and Feldman, in r²SCAN+rVV10 without spin, by our plane-wave PAW DFT code. That relaxed each cell's atoms again at its volume, to 0.003 eV/Å, and found its force constants by perturbation theory, at 500 eV and Γ. They were interpolated to 4×4×4 wavevectors, with the long-ranged forces of the Born charges. A mode's diffusivity sums its couplings to the others by the heat flux, and we gave that sum's delta function a Gaussian's standard deviation of 0.88 to 0.94 meV, which is four spacings of the lower half of the modes. The modes have Bose–Einstein statistics, and the structure is frozen at every temperature. Anharmonicity, the long free paths of sound waves, any electrons' heat and a film's interfaces are left out.", "known_error": "It usually reads low, and it failed its check on films. For about 55 bulk oxide glasses at room temperature, it gave a median 0.8 of the measured value, and 0.65 to 1.1 for eight in ten. About a quarter of those were measured as diffusivities, which we multiplied by our own heat capacities. For 19 oxide and nitride films the median was 0.8 too, but that range was 0.5 to 1.6, and it predicted the changes between one laboratory's films no better than assuming none. In–Zn and In–Ga–Zn oxides read 0.45 to 0.75, and no oxide of Hf or Zr could be checked. Other temperatures are nearly unchecked, and the cold values can be much lower still, as Si₃N₄'s was at 100 K.", "numerical_tests": "In tests on three to fourteen oxide cells each, other k-points, a higher cutoff or HSE06 moved the value at 300 K by under 2%. Twice the atoms moved Al₂O₃'s by 2%, and SiO₂'s by −1 ± 8%. VASP's force constants, with our own sum, agreed within 3% in two cells.", "cautions": ["Some of these results are doubtful; see the notes after them."], "at_300_k_w_per_m_k": 0.566, "its_standard_error_over_the_cells": 0.008, "by_cell_at_300_k_w_per_m_k": {"1": 0.558, "2": 0.564, "3": 0.577, "4": 0.532, "5": 0.593, "6": 0.571}, "thermal_diffusivity_at_300_k_mm2_per_s": 0.274, "by_temperature_w_per_m_k": {"100 K": 0.32, "150 K": 0.413, "200 K": 0.482, "250 K": 0.531, "300 K": 0.566, "400 K": 0.609, "500 K": 0.633, "600 K": 0.647}, "notes_on_the_results": {"cautions": ["In cells 2 and 5, some interpolated modes away from Γ are imaginary, and are left out."]}}, "minimum_thermal_conductivity": {"method": "Cahill and Pohl's formula, for comparison, with the speeds of sound from Voigt's averages of VASP's r²SCAN+rVV10 elastic constants. For those a learned potential proposed how the ions follow a strain.", "known_error": "For about 75 oxides and nitrides, the value at 300 K was a median 1.0 times the measured one, and 0.7 to 1.6 for eight in ten. Such cells' Young's moduli average about a fifth under the measured ones, so the speeds are probably a tenth low.", "longitudinal_and_transverse_speeds_km_per_s": [3.97, 2.07], "at_300_k_w_per_m_k": 0.67, "at_high_temperature_w_per_m_k": 0.71}, "thermodynamics": {"method": "Our harmonic sums over the same r²SCAN+rVV10 modes of our DFT code, at constant volume.", "known_error": "They weren't checked against measurements. They leave out anharmonicity, expansion, the glass transition and the configurational entropy.", "heat_capacity_j_per_g_k": {"100 K": 0.15, "150 K": 0.207, "200 K": 0.249, "250 K": 0.279, "300 K": 0.301, "400 K": 0.329, "500 K": 0.344, "600 K": 0.354}, "vibrational_entropy_at_300_k_j_per_k_and_mole_of_atoms": 24.5, "zero_point_energy_mev_per_atom": 59.0}, "vibrations": {"method": "Our sums over the same harmonic r²SCAN+rVV10 modes and Allen–Feldman diffusivities of our DFT code, with the cells pooled. A participation ratio is 1 where all atoms share a mode's energy equally.", "known_error": "They weren't checked against measurements. In four cells of various glasses, VASP's wavenumbers agreed within about 5 cm⁻¹ (root mean square). So small a cell describes the lowest band poorly, and overstates a localised mode's participation ratio.", "columns": ["per cent of the modes", "their mean diffusivity in mm²/s", "per cent of the conductivity at 300 K", "their mean participation ratio at Γ", "per cent of the infrared intensity at Γ, by the Born charges of every cell"], "by_wavenumber_per_cm": {"0 to 50": [4.0, 0.561, 10.3, 0.17, 0.3], "50 to 100": [13.1, 0.371, 22.0, 0.23, 1.3], "100 to 150": [11.6, 0.287, 14.9, 0.28, 2.9], "150 to 200": [9.3, 0.195, 7.8, 0.33, 3.8], "200 to 250": [8.2, 0.187, 6.4, 0.32, 5.6], "250 to 300": [7.3, 0.219, 6.4, 0.3, 9.6], "300 to 350": [6.7, 0.249, 6.2, 0.3, 10.9], "350 to 400": [6.6, 0.271, 6.2, 0.28, 11.9], "400 to 450": [5.7, 0.25, 4.7, 0.25, 9.4], "450 to 500": [5.2, 0.229, 3.6, 0.22, 8.9], "500 to 550": [5.0, 0.234, 3.2, 0.2, 10.2], "550 to 600": [4.8, 0.256, 3.1, 0.2, 8.5], "600 to 650": [3.2, 0.276, 2.0, 0.21, 7.1], "650 to 700": [2.8, 0.264, 1.5, 0.19, 4.0], "700 to 750": [3.1, 0.186, 1.0, 0.17, 2.9], "750 to 800": [2.4, 0.108, 0.4, 0.11, 1.7], "800 to 850": [0.9, 0.07, 0.1, 0.05, 1.0], "850 to 900": [0.1, 0.072, 0.0, 0.03, 0.1]}}, "dielectric_response": {"method": "Perturbation theory in r²SCAN+rVV10 by our DFT code, on a shifted 2×2×2 mesh, with the ions' part from the harmonic modes at Γ. One soft mode can dominate that part in a cell, so these are medians over every cell.", "known_error": "These weren't themselves checked against measurements. In 356 oxide cells both constants were a median 2% above those of a method in VASP, whose static constant erred by about 25% against measured oxides. That one was 1.6 to 1.8 times too high for five of nine films with much La or Zr, and only 0.4 to 0.6 of the four highest measured constants, those of Nb₂O₅, SrTa₂O₆, LaLuO₃ and a bismuth borate.", "electronic_dielectric_constant": 3.81, "static_dielectric_constant": 16.5, "mean_born_charges_e": {"Ba": 2.78, "Hf": 4.56, "O": -2.37, "Ti": 4.06}}, "run_times": ["r²SCAN+rVV10 relaxation, perturbation theory with a field and Allen–Feldman sums in our DFT code, 6 runs (99 to 101 atoms): 872 to 1,028 s each on 16 vCPUs (AMD EPYC, Intel Xeon)."]}